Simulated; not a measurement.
{"formula": "Ag5BiO4", "space_group": "P2_1/c", "property": "surface energy and band edges", "of": {"face": "(1 0 -1)", "termination": "half a plane of Ag, with O at 0.48 Å, O at 0.94 Å, Ag2Bi at 1.29 Å, Ag2O4 at 1.51 Å, Ag2Bi at 1.73 Å, O at 2.08 Å, O at 2.54 Å and 4 Ag at 2.98 Å beneath it as cut"}, "method": {"name": "r²SCAN on a slab, with HSE06 for the band edges that are marked so", "program": "dft", "known_error": "In our tests on ten faces, ionisation energies were on average 0.4 eV off in HSE06 and 0.8 in r²SCAN, and up to 1.1 and 1.7 too low (MgO), and seven faces' affinities 0.3 and 0.4 eV off on average, and up to 0.9 and 1.2; the surface energy is untested."}, "notes": ["The band edges are the crystal's own, and leave out the face's states in the gap.", "The cut leaves half of one plane on each side, and a face that ends in a whole plane can have very different values.", "The slab is bare and stoichiometric. A learned potential (PET-OMat) chose its cut and starting positions, from which r²SCAN relaxed it, with its middle held. A reconstruction may have been missed.", "The remaining notes are on the crystal's structure and ground state.", "r²SCAN puts Cu's and Ag's filled d levels too high, so such a compound's gap is typically 0.8 to 1.5 eV too narrow, and can close."], "caution": "Some of these results are doubtful; see the notes after them.", "structure": {"cell": {"a": 5.902, "b": 8.885, "c": 13.746, "beta": 113.9}, "sites": [["Ag", "2a", 0, 0, 0], ["Ag", "2d", 0.5, 0, 0.5], ["Ag", "4e", 0.1121, 0.1409, 0.6472], ["Ag", "4e", 0.1156, 0.2305, 0.3751], ["Ag", "4e", 0.209, 0.5085, 0.7451], ["Ag", "4e", 0.3743, 0.7278, 0.1224], ["Bi", "4e", 0.4161, 0.6202, 0.3769], ["O", "4e", 0.0535, 0.6339, 0.3795], ["O", "4e", 0.1952, 0.593, 0.1943], ["O", "4e", 0.4314, 0.1377, 0.9422], ["O", "4e", 0.4667, 0.6379, 0.8704]], "relaxed_in": "r²SCAN", "starting_structure": "a measured one from the Crystallography Open Database", "slab": {"atoms": 120, "thickness_A": 17.7, "surface_cell": {"a": 8.89, "b": 12.57, "gamma": 90.0}}}, "values": {"surface_energy_J_per_m2": 0.63, "ionisation_energy_eV": 5.04, "electron_affinity_eV": 3.23, "ionisation_energy_hse06_eV": 5.4, "electron_affinity_hse06_eV": 2.85, "gap_at_face_eV": 1.33, "empty_surface_states_below_conduction_bottom_eV": 0.48, "tensile_surface_stress_averaged_over_directions_N_per_m": 1.3, "outer_atoms_move_out_from_slab_middle_A": {"Ag": {"least": -0.61, "greatest": -0.29}}}, "ground_state": {"method": "r²SCAN", "program": "dft", "energy_above_hull_meV_per_atom": 0, "magnetic_order": "none"}, "notes_on_the_results": {"notes": ["Relaxing forms new Ag–O bonds of 2.22 Å in place of severed ones.", "It moves Ag atoms by up to 1.3 Å, so the values are of a face that has rearranged, and may no longer end as it was cut.", "The cut breaks 5.4 Ag–O (2.09 to 2.59 Å) and 1.8 Bi–O (2.16 Å) bonds per nm², besides 12.5 Ag–Ag (2.91 to 3.18 Å) contacts, for the two new faces together.", "The values leave out spin–orbit coupling, which takes the crystal's gap from 1.81 to 1.76 eV, and can move both band edges.", "Another cut of this face gives 0.66 J/m²."]}, "run_times": {"this_property": ["The learned potential PET-OMat, first guess at the structure, which DFT may not use (40 atoms): 18 s on 4 vCPUs (Intel Xeon).", "The learned potential PET-OMat, screening and relaxations of candidate slabs, 4 runs: from 88 s (at most 128 atoms, 1 face) to 9.4 min (at most 128 atoms, 12 faces) on 16 vCPUs, summing to 16 min.", "r²SCAN relaxation in a fixed cell, 8 runs (cell with vacuum): from 43 s (40 atoms, 6 k-points, 9 steps) to 3.7 min (120 atoms, 6 k-points, 8 steps) on 16 vCPUs (AMD EPYC), summing to 17 min.", "r²SCAN single point, 19 runs: from 12 s (40 atoms, 30 k-points) to 15 min (120 atoms, 50 k-points, cell with vacuum) on 16 vCPUs (AMD EPYC), summing to 35 min.", "r²SCAN single point (40 atoms, 6 k-points, cell with vacuum): 50 s on 4 vCPUs (AMD EPYC).", "r²SCAN single point with band energies, 5 runs: from 15 s (40 atoms, 18 k-points, bands at 1 k-point) to 7.6 min (120 atoms, 8 k-points, bands at 22 k-points, cell with vacuum) on 16 vCPUs (AMD EPYC), summing to 21 min.", "r²SCAN single point with band energies (40 atoms, 16 k-points, bands at 1 k-point): 37 s on 4 vCPUs (AMD EPYC).", "HSE06 single point with band energies (40 atoms, 16 k-points, bands at 4 k-points): 61 s on 32 vCPUs (AMD EPYC).", "HSE06 single point, 4 runs (cell with vacuum): from 79 s (40 atoms, 6 k-points) to 4.6 min (80 atoms, 4 k-points) on 16 vCPUs (AMD EPYC), summing to 12 min.", "Together these used 28 vCPU-hours.", "These runs were for 5 cuts of its faces together."]}}